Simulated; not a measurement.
{"formula": "Na2C2", "space_group": "I4_1/acd", "property": "band gap", "method": {"name": "HSE06, without phonons or spin–orbit coupling, but for the values that name the coupling", "program": "dft"}, "notes": ["HSE06's band edges were sought on its k-mesh, at points where the ground state's bands lie at or near their edges, and where its own levels pointed to a narrower gap. So a place that symmetry doesn't fix is usually taken from those bands, and is only rough.", "Coordinates of k are in the reciprocal axes of the conventional cell."], "structure": {"origin_choice": 2, "cell": {"a": 6.721, "c": 12.523}, "sites": [["Na", "16e", 0.1864, 0, 0.25], ["C", "16f", 0.0659, 0.3159, 0.125]], "relaxed_in": "r²SCAN", "starting_structure": "a measured one from the Crystallography Open Database"}, "values": {"band_gap_eV": 4.68, "gap_type": "indirect", "valence_top_at": "Γ", "conduction_bottom_at": "zone-boundary point k = (0, 0, 1)", "least_direct_gap_eV": 4.81, "least_direct_gap_at": "near k = (0, 0, 0.83)", "band_gap_with_spin_orbit_eV": 4.68}, "ground_state": {"method": "r²SCAN", "program": "dft", "energy_above_hull_meV_per_atom": 115, "band_gap_eV": 3.7, "magnetic_order": "none"}, "notes_on_the_results": {"notes": ["Spin–orbit coupling doesn't change the gap in r²SCAN on this structure, and so is taken not to change HSE06's."], "on_the_method": {"known_error": "In our tests on crystals other than halides to which it gave 4 to 6 eV, HSE06 missed 14 measured band gaps by 0.4 eV on average, nearly always too narrow, and 28 edges of absorption by as much, either way."}}, "run_times": {"this_property": ["HSE06 single point with band energies (16 atoms, 16 k-points, bands at 4 k-points): 12 s on 16 vCPUs (AMD EPYC).", "r²SCAN+SOC single point with band energies (16 atoms, 32 k-points, with a search for the band edges over many further k-points): 11 s on 16 vCPUs (AMD EPYC).", "Together these used 6.1 vCPU-minutes.", "Of these, the runs added for a study of the band edges with spin–orbit coupling (methods run: r²SCAN+SOC) used 2.9 vCPU-minutes.", "A calculation may also rest on runs that weren't added for it."]}}